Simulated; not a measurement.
{"formula": "MgCuP", "space_group": "Pnma", "property": "point defect", "of": {"defect": "Zn on Cu's site"}, "method": {"name": "HSE06 supercell at one k-point, with the atoms held where r²SCAN left them after a search in PBEsol, and corrected for its size", "program": "VASP 6.6.1, with our DFT code for the band gap and the permittivities, and pydefect 0.10.1 for the correction", "known_error": "Twenty donors' levels were 0.13 eV from measured ones on average, but the eight deeper than 0.1 eV were 0.3 off and the worst 1.2."}, "notes": ["Charges from +1 to −1 were calculated, in a supercell of 48 atoms whose images lie 9.6 Å apart. There, at one mean-value k-point, away from Γ, VASP relaxed eight defect structures with PBEsol, and then, with r²SCAN, the best at each charge that the defect held. A relaxation stops, often at its first step in the second functional, once it is predicted to gain under 4 meV more in the first or 8 meV in the second, and that gain is counted. One that runs out of steps may have up to 50 meV left. The size correction (after Kumagai and Oba) uses a static permittivity of 20 to 23 by axis.", "Only the nearest neighbours are listed, so longer bonds may be left out.", "A shallow level's depth isn't the hybrid's own, since the model takes its mass and permittivity from the study in r²SCAN."], "caution": "Some of these results are doubtful; see the notes after them.", "values": {"host_band_gap_eV": 0.49, "stable_charges": [1, 0], "further_charges_may_be_stable": true, "transition_levels": [{"charges": "+1/0", "above_valence_band_eV": 0.49, "below_conduction_band_eV": 0.0, "kind": "shallow donor"}]}, "structure": {"cell": {"a": 6.494, "b": 3.824, "c": 7.089}, "sites": [["Mg", "4c", 0.0311, 0.25, 0.1802], ["Cu", "4c", 0.1253, 0.25, 0.5615], ["P", "4c", 0.2537, 0.25, 0.8785]], "relaxed_in": "r²SCAN", "starting_structure": "a calculated one from the Materials Project"}, "ground_state": {"method": "r²SCAN", "program": "our DFT code", "energy_above_hull_meV_per_atom": 0, "magnetic_order": "none"}, "notes_on_the_results": {"notes": ["VASP then ran HSE06 on two of the defect's structures and on the perfect cell, with the atoms held. Those are the states that were stable in r²SCAN or might become so, and the hybrid hasn't tested any other charge. The valence-band top is the perfect cell's highest level, moved by r²SCAN's step from its k-point to the true top, and the gap of 0.5 eV is HSE06's by our DFT code.", "As the Fermi level rises through the gap, the defect's charge goes from +1 to 0. (+1/0) is shallow: no deeper state of its electron was found, and a hydrogen-like model with a calculated band mass of 0.34 free-electron masses binds it by under 0.01 eV. No negative state was found to be stable in the gap.", "Counting from the valence-band top, the study from r²SCAN's energies, in the same gap, has (+1/0) shallow, under 0.01 eV from the conduction-band bottom by a hydrogen-like model.", "At a charge of +1, it has 4 P at 2.40 to 2.50 Å, 2 Cu at 2.70 Å and 3 Mg at 2.85 to 2.93 Å, where Cu had 4 P at 2.40 to 2.45 Å, 2 Cu at 2.66 Å and 3 Mg at 2.77 to 2.84 Å.", "In HSE06 some of the charge is in a band at a charge of 0, so that state is left out.", "At a charge of −1 the extra electrons spread widely from each of the search's usual starting structures that settled in PBEsol, whose conduction band lies too low. So four distorted starting structures were relaxed again at a k-point where that band lies 0.62 eV higher. None gave a settled structure with those electrons localised in the gap. A DX centre isn't ruled out.", "These further numbers aren't settled. A state at a charge of 0 isn't counted, since some of the charge is in a band. If it is counted, then by HSE06's own states, at +1 and 0, (+1/0) lies 0.18 eV inside the conduction band. The energy of so spread an electron depends on the cell. At its one k-point, the perfect crystal's lowest empty level lies 0.55 eV above the conduction-band bottom, and the electron gains up to 0.19 eV by exchange with itself.", "The remaining notes are on the crystal's structure and ground state.", "In r²SCAN, a gap as narrow as this crystal's is often half the real one, or less."]}, "run_times": {"this_property": ["Our DFT code, r²SCAN single point (12 atoms, 54 k-points): 8 s on 4 vCPUs (AMD EPYC).", "Our DFT code, HSE06 single point with band energies (12 atoms, 108 k-points, bands at 3 k-points): 89 s on 16 vCPUs (AMD EPYC).", "Our DFT code, r²SCAN single point with band energies (12 atoms, 108 k-points, bands at 4 k-points): 9 s on 4 vCPUs (AMD EPYC).", "Our DFT code, r²SCAN DFPT Γ-point phonons, permittivity and Born charges with their ground state (12 atoms, 128 k-points, 432-point k-mesh for the density and further k-points of its own for the field's response): 1.9 min on 16 vCPUs (AMD EPYC).", "pydefect, finite-size charge corrections, 8 runs: 2 to 3 s each on 4 vCPUs, summing to 22 s.", "Its runs, timed or not, include those on the perfect crystal, and the semilocal search for the defect's structures."]}}